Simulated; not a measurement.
{"material": "amorphous Al₂O₃", "defect": "B in place of Al", "method": "These results are calculated by density functional theory, in the hybrid HSE06 unless a key names another functional. The film is modelled by 6 periodic cells, with no surface, which were chosen from 8 for a low energy and a wide gap. First the learned potential PET-MAD-S 1.6 quenched them from the melt at about 60 K/ps, with springs to keep hot anions from pairing. r²SCAN then aged each by keeping whichever of over 100 local disturbances lowered it, and r²SCAN+rVV10 relaxed it to zero stress. Plain r²SCAN then relaxed its atoms once more. Each site is a random Al atom of a cell. The film only relaxes about the defect, and isn't melted or annealed with it, so an impurity that was there during growth may be bonded otherwise. Our plane-wave PAW DFT code relaxed each charge at fixed volume and spin, first in r²SCAN (500 eV) from distorted starts and from the neighbouring charges' structures, and then in HSE06 (450 eV) from the best of those, at the k-point (¼, ¼, ¼), with Γ too for the band edges. Spin–orbit coupling and zero-point motion are left out. Charged cells have Kumagai and Oba's correction, and vertical levels that of Gake et al., both in our own code, with the film's dielectric constants from perturbation theory in r²SCAN, at Γ in one to three of its cells.", "known_error": "In our tests, mostly on vacancies, H and main-group guests in oxides and nitrides, a site's thermodynamic level in HSE06 moved by 0.05 eV in VASP at the same structures (root mean square), by 0.2 in a cell four times as large, and by 0.2 with 60% more starts, which moved a mean of six sites by 0.1. Most hardly moved, and a few by 1 eV or more. Those starts moved HSE06's vertical levels by 0.4 eV, and formation energies in both HSE06 and r²SCAN by 0.2, apart from two sites in Si₃N₄. Where we compared them, HSE06's gaps of such cells lay from about 1.5 eV under measured ones (SiO₂ and AlN) to about 1 over (Nb₂O₅), so whether a level near an edge is in a real film's gap isn't settled.", "check_against_measurements": "In HSE06, eleven vertical levels in amorphous oxides were 0.9 eV from measured absorption, photoemission and detrapping energies (root mean square), which misses our bar of 0.6, though an absorption also has the attraction that these leave out. The error in a change was 1.2 eV, against 2.1 for predicting none. HSE06's thermodynamic levels in two silicate glasses failed against redox potentials in melts: under 80% of pairs were in order, and changes were worse than predicting none. A melt compensates each charge and these cells don't, and the errors follow the defect's charge, by about 1 eV for each unit.", "definitions": "A level is the Fermi level at which two relaxed charges are equal in energy, whatever barrier lies between them. A vertical level keeps the atoms of its first charge, and has no attraction between electron and hole. Each method's edges are its own highest filled and lowest empty levels of the same cell with nothing added. They can be tail states, and they and the film's own traps can lie on the miscoordinated atoms that a fast quench leaves. U is the level at which a charge gains an electron less that at which it loses one. It is given only at sites where every carrier is on or beside the defect, and the spin on the B changes in both steps with no bond between anions made or broken, so its mean needn't be the difference of the mean levels. A carrier counts as spread if under about half of it lies in a sphere of 15 atoms' volume. So small a cell can't hold a shallow, hydrogen-like state. A state with no unpaired electron is spin-restricted. Each method has its own state of each charge, which is the lowest that it found, except that one with a spread carrier has to be 0.7 eV lower to count, and one with a carrier trapped elsewhere 0.5 eV. Charges that weren't tried can be lower, as the film itself can trap further carriers. A bond is any contact within 0.45 Å of the covalent radii's sum that no third atom bridges at over 80°. Formation energies have the Fermi level at the method's own valence edge, and exchange atoms with α-rhombohedral B and fcc Al. They leave out what the glass itself gained, where undoing the defect shows a gain. If the B held all the change, its formal valence would be the charge plus 3. An atom's spin or share is that in its Voronoi cell.", "charges_tried": ["+1", "0", "−1"], "site": "1 of 6", "place_angstrom": [8.77, 9.14, 6.63], "bonds_of_the_Al_that_was_there_in_r2scan": "O at 1.74, O at 1.85, O at 1.86, O at 1.87, O at 1.90 Å", "the_host_cells_atoms_by_number_of_bonds_in_r2scan": {"Al": {"4": 16, "5": 25, "6": 3}, "O": {"3": 57, "4": 9}}, "structure_before_relaxing_made_from_the_r2scan_host": {"lattice_angstrom": [[10.449, 0.259, -0.019], [0.262, 10.756, 0.165], [-0.018, 0.166, 10.526]], "positions_angstrom": {"Al1": [6.58, 10.98, 6.12], "Al2": [1.52, 3.31, 2.31], "Al3": [10.37, 10.93, 10.51], "Al4": [0.96, 8.06, 4.69], "Al5": [7.98, 6.15, 5.68], "Al6": [7.41, 5.79, 0.95], "Al7": [1.61, 1.05, 4.25], "Al8": [8.69, 9.91, 3.99], "Al9": [6.87, 8.11, 9.58], "Al10": [3.22, 6.97, 6.41], "Al11": [0.59, 3.12, 9.96], "Al12": [7.49, 10.69, 8.89], "Al13": [1.97, 8.17, 0.34], "Al14": [7.81, 3.78, 6.49], "Al15": [9.69, 1.61, 2.25], "Al16": [3.84, 7.44, 8.91], "Al17": [6.01, 8.2, 6.85], "Al18": [8.77, 5.45, 8.91], "Al19": [4.64, 2.1, 4.0], "Al20": [2.36, 0.94, 8.54], "Al21": [9.95, 7.95, 9.27], "Al22": [9.3, 7.01, 3.03], "Al23": [0.28, 5.63, 0.72], "Al24": [6.92, 1.86, 1.5], "Al25": [3.53, 3.02, 10.41], "Al26": [8.29, 2.46, 8.82], "Al27": [2.07, 0.73, 1.0], "Al28": [0.48, 2.52, 6.94], "Al29": [1.43, 8.69, 7.69], "Al30": [2.34, 6.33, 3.1], "Al31": [4.79, 7.46, 1.51], "Al32": [3.37, 9.71, 3.6], "Al33": [5.03, 2.28, 7.23], "Al34": [3.55, 10.23, 6.75], "Al35": [7.92, 4.07, 3.42], "Al36": [2.69, 4.0, 5.0], "Al37": [4.94, 5.2, 5.42], "Al38": [5.03, 4.35, 2.28], "Al39": [3.0, 4.25, 7.91], "Al40": [9.11, 1.53, 5.36], "Al41": [6.05, 3.78, 9.64], "Al42": [5.94, 10.16, 3.1], "Al43": [8.3, 9.64, 1.15], "O44": [1.94, 4.58, 3.37], "O45": [7.37, 9.26, 7.85], "O46": [2.87, 2.28, 4.47], "O47": [5.61, 1.81, 5.51], "O48": [8.24, 3.07, 4.85], "O49": [7.26, 5.09, 9.97], "O50": [0.45, 1.38, 5.6], "O51": [5.01, 6.96, 5.99], "O52": [10.07, 8.86, 7.75], "O53": [2.48, 8.13, 3.67], "O54": [6.75, 4.95, 2.36], "O55": [8.8, 0.74, 9.12], "O56": [8.7, 5.3, 7.07], "O57": [3.09, 5.77, 5.11], "O58": [8.58, 5.74, 4.06], "O59": [0.42, 1.44, 0.49], "O60": [3.13, 1.2, 10.1], "O61": [4.38, 0.35, 3.52], "O62": [6.9, 3.4, 7.97], "O63": [2.2, 10.81, 2.81], "O64": [1.96, 10.34, 7.85], "O65": [0.55, 2.14, 3.14], "O66": [9.4, 3.76, 9.33], "O67": [7.03, 10.84, 1.94], "O68": [7.63, 7.79, 6.01], "O69": [8.44, 10.92, 6.26], "O70": [6.68, 4.94, 5.61], "O71": [0.93, 1.95, 8.52], "O72": [2.21, 3.86, 9.5], "O73": [0.57, 3.97, 1.0], "O74": [9.1, 6.2, 1.45], "O75": [1.55, 7.63, 6.25], "O76": [3.39, 8.48, 7.52], "O77": [3.28, 6.01, 8.01], "O78": [5.64, 2.51, 2.51], "O79": [9.16, 0.23, 1.28], "O80": [1.66, 3.81, 6.61], "O81": [7.11, 9.7, 10.31], "O82": [8.29, 7.22, 9.16], "O83": [4.59, 4.06, 4.02], "O84": [6.38, 7.2, 0.72], "O85": [4.09, 6.06, 2.31], "O86": [1.51, 6.75, 1.33], "O87": [4.86, 3.98, 0.5], "O88": [5.26, 9.76, 6.36], "O89": [4.51, 3.19, 8.81], "O90": [9.11, 2.58, 7.05], "O91": [0.46, 6.75, 3.66], "O92": [5.56, 7.6, 8.55], "O93": [9.7, 9.16, 10.57], "O94": [8.35, 2.8, 2.16], "O95": [4.81, 8.87, 2.59], "O96": [3.57, 1.15, 7.28], "O97": [8.56, 8.64, 2.68], "O98": [4.19, 3.9, 6.51], "O99": [6.98, 2.36, 10.28], "O100": [3.71, 7.99, 10.61], "O101": [1.62, 10.07, 10.91], "O102": [6.21, 0.95, 7.76], "O103": [2.65, 10.26, 5.2], "O104": [9.19, 0.72, 3.74], "O105": [2.79, 2.45, 1.48], "O106": [7.01, 10.05, 4.48], "O107": [9.82, 9.03, 5.05], "O108": [10.35, 6.18, 9.54], "O109": [1.44, 7.9, 9.27], "B110": [8.77, 9.14, 6.63]}}, "gap_in_hse06_ev": 5.67, "gap_in_r2scan_ev": 4.57, "levels": [{"charges": "+1/0", "above_valence_edge_in_hse06_ev": 0.8, "below_conduction_edge_in_hse06_ev": 4.88, "above_valence_edge_in_r2scan_ev": 0.1, "notes_on_hse06": ["Here a carrier lies mainly on the film's atoms beyond the defect's first neighbours at charge +1, in a trap that the film has anyway or that the defect made."]}, {"charges": "0/−1", "above_valence_edge_in_hse06_ev": 6.03, "below_conduction_edge_in_hse06_ev": -0.36, "above_valence_edge_in_r2scan_ev": 5.12, "notes_on_hse06": ["Here it lies above the conduction edge, so charge −1 is at best metastable.", "Here a carrier lies mainly on the film's atoms beyond the defect's first neighbours at charge −1, in a trap that the film has anyway or that the defect made."]}], "states_in_hse06": [{"charge": "+1", "unpaired_electrons": 1, "carriers": "some trapped elsewhere in the film", "lowest_of_the_charges_tried_at_fermi_levels": "below 0.80 eV", "formation_energy_in_r2scan_ev": 2.62, "correction_included_in_hse06_ev": 0.13, "bonds_of_the_added_B": "O at 1.37, O at 1.38, O at 1.39 Å", "atoms_with_most_spin": [{"atom": "O68", "spin": 0.72, "from_the_added_atom_angstrom": 3.1, "bonds": "Al at 1.74, Al at 1.80 Å"}, {"atom": "O51", "spin": 0.19, "from_the_added_atom_angstrom": 4.8, "bonds": "Al at 1.82, Al at 1.85, Al at 1.91 Å"}], "other_minima": [{"uncorrected_energy_over_this_in_hse06_ev": 0.33, "unpaired_electrons": 1}], "unpaired_electrons_tried_in_either_method": [1], "starts": {"HSE06": 3, "r²SCAN": 9}, "largest_force_ev_per_angstrom": 0.025, "relaxed_positions_of_atoms_that_moved_over_0.15_angstrom": {"Al1": [6.64, 10.86, 6.31], "Al4": [0.96, 7.83, 4.61], "Al12": [7.23, 11.41, 9.5], "Al13": [1.9, 8.21, 0.21], "Al21": [9.83, 8.08, 9.22], "Al22": [9.31, 7.1, 3.17], "Al24": [6.87, 1.77, 1.67], "Al26": [8.83, 2.54, 8.57], "Al28": [0.71, 2.53, 6.85], "Al29": [1.32, 8.78, 7.58], "Al30": [2.32, 6.31, 2.89], "Al40": [9.27, 1.56, 5.31], "Al41": [6.18, 3.67, 9.7], "Al42": [5.99, 10.05, 3.26], "O44": [2.09, 4.55, 3.31], "O45": [7.48, 9.35, 7.32], "O50": [0.58, 1.39, 5.54], "O52": [9.87, 9.17, 7.67], "O55": [8.79, 0.91, 9.18], "O62": [7.22, 3.27, 8.1], "O66": [9.56, 3.9, 9.32], "O68": [7.1, 7.62, 5.61], "O69": [8.74, 10.99, 6.43], "O80": [1.81, 3.84, 6.58], "O82": [8.18, 7.35, 9.05], "O89": [4.67, 3.14, 8.83], "O90": [9.36, 2.73, 6.91], "O91": [0.55, 6.54, 3.5], "O92": [5.57, 7.87, 8.55], "O98": [4.31, 3.86, 6.59], "O99": [6.69, 2.06, 10.43], "O104": [9.28, 0.59, 3.79], "O106": [7.1, 10.1, 4.63], "O107": [9.72, 8.53, 4.73], "O108": [10.22, 6.33, 9.59], "O109": [1.23, 8.02, 9.15], "B110": [8.77, 9.8, 7.14]}}, {"charge": "0", "unpaired_electrons": 0, "lowest_of_the_charges_tried_at_fermi_levels": "above 0.80 eV", "formation_energy_in_r2scan_ev": 2.72, "bonds_of_the_added_B": "O at 1.36, O at 1.37, O at 1.41 Å", "unpaired_electrons_tried_in_either_method": [0], "starts": {"HSE06": 3, "r²SCAN": 9}, "largest_force_ev_per_angstrom": 0.019, "relaxed_positions_of_atoms_that_moved_over_0.15_angstrom": {"Al4": [1.0, 7.8, 4.58], "Al8": [8.64, 9.74, 4.16], "Al9": [6.91, 8.32, 9.54], "Al12": [7.25, 11.2, 9.35], "Al15": [9.56, 1.56, 2.43], "Al17": [5.9, 8.14, 6.72], "Al22": [9.31, 7.14, 3.21], "Al26": [8.68, 2.53, 8.62], "Al28": [0.64, 2.52, 6.84], "Al30": [2.35, 6.27, 2.92], "Al41": [6.16, 3.66, 9.66], "O44": [2.09, 4.49, 3.25], "O45": [7.61, 9.62, 8.15], "O52": [9.9, 9.16, 7.71], "O55": [8.8, 0.88, 9.19], "O62": [7.16, 3.35, 8.07], "O66": [9.54, 3.86, 9.3], "O67": [7.05, 10.87, 2.12], "O68": [7.46, 7.83, 6.09], "O69": [8.6, 10.88, 6.47], "O81": [6.96, 9.84, 10.47], "O90": [9.27, 2.64, 6.95], "O91": [0.57, 6.48, 3.51], "O92": [5.61, 7.8, 8.49], "O93": [9.57, 9.24, 10.57], "O97": [8.32, 8.64, 2.69], "O99": [6.73, 2.04, 10.33], "O104": [9.14, 0.59, 3.89], "O106": [7.01, 10.09, 4.66], "O107": [9.81, 8.56, 4.61], "O108": [10.26, 6.28, 9.62], "O109": [1.24, 8.0, 9.17], "B110": [8.75, 9.86, 7.43]}}, {"charge": "−1", "unpaired_electrons": 1, "carriers": "some trapped elsewhere in the film", "formation_energy_in_r2scan_ev": 7.84, "correction_included_in_hse06_ev": 0.26, "bonds_of_the_added_B": "O at 1.36, O at 1.37, O at 1.42 Å", "atoms_with_most_spin": [{"atom": "Al13", "spin": 0.35, "from_the_added_atom_angstrom": 5.2, "bonds": "O at 1.81, O at 1.84, O at 1.84, O at 1.93 Å"}], "unpaired_electrons_tried_in_either_method": [1], "starts": {"HSE06": 2, "r²SCAN": 11}, "largest_force_ev_per_angstrom": 0.026, "relaxed_positions_of_atoms_that_moved_over_0.15_angstrom": {"Al4": [0.99, 7.77, 4.6], "Al8": [8.67, 9.78, 4.13], "Al9": [6.91, 8.32, 9.51], "Al12": [7.24, 11.24, 9.34], "Al13": [2.04, 8.3, 0.3], "Al16": [3.96, 7.45, 8.8], "Al17": [5.89, 8.14, 6.67], "Al20": [2.24, 0.7, 8.7], "Al22": [9.3, 7.15, 3.18], "Al26": [8.74, 2.55, 8.58], "Al28": [0.71, 2.39, 6.9], "Al30": [2.34, 6.3, 2.84], "Al32": [3.34, 9.6, 3.45], "Al33": [4.87, 2.19, 7.19], "Al41": [6.18, 3.66, 9.65], "O44": [2.1, 4.53, 3.27], "O45": [7.6, 9.64, 8.08], "O52": [9.9, 9.15, 7.71], "O53": [2.53, 7.98, 3.71], "O55": [8.79, 0.91, 9.14], "O57": [3.03, 5.65, 5.23], "O62": [7.2, 3.35, 8.07], "O64": [1.87, 10.34, 7.66], "O66": [9.57, 3.88, 9.29], "O67": [7.05, 10.85, 2.11], "O68": [7.45, 7.82, 6.04], "O69": [8.63, 10.88, 6.43], "O75": [1.41, 7.55, 6.27], "O81": [6.99, 9.85, 10.43], "O86": [1.57, 6.75, 1.18], "O90": [9.32, 2.65, 6.92], "O91": [0.56, 6.5, 3.47], "O92": [5.64, 7.78, 8.43], "O93": [9.6, 9.27, 10.57], "O95": [4.91, 8.77, 2.66], "O96": [3.45, 1.09, 7.35], "O97": [8.35, 8.65, 2.68], "O99": [6.73, 2.04, 10.33], "O100": [3.75, 7.98, 10.45], "O101": [1.63, 10.31, 10.44], "O106": [7.02, 10.13, 4.64], "O107": [9.81, 8.58, 4.62], "O109": [1.27, 8.05, 9.24], "B110": [8.76, 9.86, 7.4]}}]}